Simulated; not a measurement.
{"formula": "C19H13N5O2", "space_group": "Cc", "property": "refractive index and optical absorption", "method": {"name": "r²SCAN+rVV10 by independent particles, moved to HSE06's gap, without excitons, local fields, phonons or spin–orbit coupling", "program": "dft", "known_error": "In our tests on three crystals of molecules or rare-gas atoms the refractive index was 6 to 9% too high, partly because their relaxed cells are denser than the measured ones."}, "notes": ["Local fields, which are strong in a molecule or a molecular ion, would lower the index most along its bonds, and can halve the birefringence, though they hardly changed a carbonate's.", "The onsets rest on HSE06's gap, which is too narrow in such crystals, and leave out excitons, which lower a real edge and so take back much of that error, or reverse it. In our two tests, that gap lay 0.3 and 0.4 eV above the measured edge of absorption.", "The remaining notes are on the crystal's structure and ground state.", "In a crystal of molecules, the gap in r²SCAN+rVV10 was typically 35 to 45% narrower than by G₀W₀ in our tests."], "values": {"refractive_index_at_long_wavelengths": 1.78, "electronic_permittivity": 3.16, "refractive_index_at_589_nm": 1.83, "refractive_index_at_589_nm_by_polarisation": {"along c": 1.7, "along b": 1.83, "perpendicular to the bc plane": 1.94}, "birefringence_at_long_wavelengths": 0.218, "birefringence_at_589_nm": 0.242, "abbe_number": 22, "onset_of_direct_absorption_at_1_per_μm_eV": 4.55, "onset_above_band_gap_eV": 0.02, "onset_of_direct_absorption_at_10_per_μm_eV": 4.64, "direct_absorption_at_589_nm_per_μm": 0, "efficiency_of_an_ideal_solar_cell_0.5_μm_thick_by_direct_absorption_percent": 0.0}, "structure": {"cell": {"a": 16.078, "b": 9.653, "c": 12.843, "beta": 127.41}, "sites": [["C", "4a", 0, -0.0034, 0], ["C", "4a", 0.0227, 0.4519, 0.4665], ["C", "4a", 0.0422, 0.3485, 0.13], ["C", "4a", 0.0974, 0.0395, 0.5331], ["C", "4a", 0.0997, 0.1104, 0.4397], ["C", "4a", 0.1223, 0.4978, 0.5684], ["C", "4a", 0.132, 0.3993, 0.1505], ["C", "4a", 0.1918, -0.0014, 0.167], ["C", "4a", 0.2016, 0.1651, 0.9057], ["C", "4a", 0.2109, 0.3083, 0.9189], ["C", "4a", 0.1977, 0.1517, 0.4624], ["C", "4a", 0.2812, 0.0827, 1.0067], ["C", "4a", 0.2989, 0.368, 0.0312], ["C", "4a", 0.3497, 0.1476, 0.5039], ["C", "4a", 0.368, 0.1412, 0.1211], ["C", "4a", 0.3767, 0.2844, 0.1327], ["C", "4a", 0.41, 0.4566, 0.8798], ["C", "4a", 0.4202, 0.3835, 0.795], ["C", "4a", 0.4459, 0.0975, 0.5274], ["H", "4a", 0.0118, 0.3751, 0.3975], ["H", "4a", 0.0461, 0.2702, 0.1932], ["H", "4a", 0.135, 0.1168, 0.8174], ["H", "4a", 0.1501, 0.374, 0.8403], ["H", "4a", 0.1888, 0.4538, 0.5787], ["H", "4a", 0.2074, 0.3569, 0.2296], ["H", "4a", 0.3067, 0.4798, 0.0383], ["H", "4a", 0.333, 0.0501, 0.811], ["H", "4a", 0.3337, 0.4809, 0.8534], ["H", "4a", 0.352, 0.347, 0.7009], ["H", "4a", 0.4277, 0.0745, 0.1995], ["H", "4a", 0.4443, 0.3306, 0.2215], ["H", "4a", 0.4959, 0.4464, 0.5695], ["O", "4a", 0.1905, 0.098, 0.2243], ["O", "4a", 0.2723, 0.0858, 0.7175], ["N", "4a", 0.0126, 0.1471, 0.3224], ["N", "4a", 0.2227, 0.28, 0.4579], ["N", "4a", 0.2759, 0.0638, 0.4922], ["N", "4a", 0.3194, 0.2776, 0.4852], ["N", "4a", 0.436, -0.0003, 0.4459]], "relaxed_in": "r²SCAN+rVV10", "starting_structure": "a measured one from the Crystallography Open Database"}, "ground_state": {"method": "r²SCAN+rVV10", "program": "dft", "energy_above_hull_meV_per_atom": 250, "magnetic_order": "none"}, "notes_on_the_results": {"notes": ["Every transition is moved up by 0.89 eV, which makes the least direct gap 4.54 eV, as in HSE06. That is also its band gap.", "The transition across r²SCAN+rVV10's least direct gap, at Γ, is weak: its Kane energy 2|p|²/m is 0.04 eV, as a mean over polarisations. The first transition at that point whose mean Kane energy is 1 eV or more lies 0.62 eV higher. But absorption is strong just above that gap, so the transition across the least direct gap doesn't describe the edge.", "The polarisations' onsets lie close together: their spread, from where one reaches 1 per μm to where all do, is 0.07 eV.", "Up to 12 eV, the mean ε₂, smoothed by 0.1 eV, has peaks of 2.9 at 4.9 eV, 5.1 at 6.3 eV and 1.5 at 8.8 eV.", "The remaining notes are on the crystal's structure and ground state.", "Its volume ends 5% smaller than in the measured structure from which it began. The calculation leaves out thermal and zero-point expansion."]}, "run_times": {"this_property": ["HSE06 single point with band energies (78 atoms, 8 k-points, bands at 2 k-points): 40 s on 32 vCPUs (AMD EPYC).", "r²SCAN+rVV10 single point with independent-particle optics (78 atoms, 3×3×3 k-mesh, 316 bands, k·p interpolation between the k-points): 60 s on 16 vCPUs (AMD EPYC).", "r²SCAN+rVV10 single point with independent-particle optics (78 atoms, 3×3×3 k-mesh, 1 k-point for the optics, 118 empty bands): 87 s on 16 vCPUs (Intel Xeon).", "Together these used 61 vCPU-minutes."]}}